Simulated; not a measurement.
{"formula": "ThOSe", "space_group": "P4/nmm", "property": "the band gap in LAK, TASK, mTASK or HLE17, semilocal stand-ins for a hybrid", "method": {"name": "a meta-GGA made for gaps, starting from the crystal as relaxed in r²SCAN", "program": "VASP 6.6.1", "settings": {"functional": "TASK"}, "run_in": "TASK", "in_general": "Each meta-GGA is self-consistent on the ground state's structure and magnetic order, without spin–orbit coupling. Against measured gaps, our mean signed errors for s–p semiconductors and for insulators over 4.5 eV were: TASK +0.1 and −0.5 eV, mTASK +0.4 and +0.5, LAK −0.2 and −2.4, HLE17 −0.3 and −1.7, and r²SCAN −0.6 and −2.5. All were low for oxides with empty d shells, and TASK averaged −0.7 in oxides and fluorides. VASP gives the levels, and our own scripts find the band edges. Any check in GPAW calls Libxc through a wrapper of our own for LAK and HLE17, and makes some of its PAW files afresh."}, "structure": {"origin_choice": 2, "cell": {"a": 4.038, "c": 7.071}, "sites": [["Th", "2c", 0.25, 0.25, 0.1876], ["O", "2a", 0.75, 0.25, 0], ["Se", "2c", 0.25, 0.25, 0.6384]], "relaxed_in": "r²SCAN", "starting_structure": "a measured one from the Crystallography Open Database"}, "values": {"band_gap_in_TASK_in_eV": 1.8, "excess_of_the_least_direct_gap_over_the_band_gap_in_TASK_in_eV": 0}, "notes_on_the_results": {"notes": ["Band gap in TASK, by VASP, on the structure that r²SCAN gave: 1.80 eV, direct, at Γ.", "Band gap in r²SCAN itself, by our DFT code in the ground state: 1.23 eV, direct, at Γ."]}, "run_times": {"this_calculation": ["VASP, TASK ground state and band-edge search (6 atoms, 72 k-points): 60 s on 16 vCPUs (AMD EPYC)."]}}